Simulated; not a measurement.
{"formula": "MgBeSn2P4", "space_group": "I-4", "property": "point defect", "of": {"defect": "Mg vacancy"}, "method": {"name": "r²SCAN supercell at one k-point, searched from several starting structures in PBEsol, corrected for its size, and set against HSE06's band edges", "program": "VASP 6.6.1, with our DFT code for the band edges and the permittivity, and pydefect 0.10.1 for the correction", "known_error": "This sort of defect wasn't checked systematically, but donors' levels deeper than 0.1 eV were 0.4 eV from measured ones on average, and anion vacancies' 0.6 eV; formation energies were 0.5 eV off for Schottky and Frenkel pairs, nearly all in halides, and a like calculation of neutral oxygen vacancies was 0.8 eV off."}, "notes": ["Charges from +2 to −2 were calculated, in a supercell of 48 atoms whose images lie 10.5 Å apart. There, at one mean-value k-point, away from Γ, VASP relaxed 23 defect structures with PBEsol, and then, with r²SCAN, the best at each charge that the defect held. A relaxation stops, often at its first step in the second functional, once it is predicted to gain under 4 meV more in the first or 8 meV in the second, and that gain is counted. One that runs out of steps may have up to 50 meV left. The size correction (after Kumagai and Oba) uses a static permittivity of 11.4 to 11.7 by axis.", "At a charge of 0 or above, the vacancy's holes can bond the anions around it in many ways. So further starting structures brought those anions together, or moved one towards the empty site. The most promising new structures, if any, were also relaxed in r²SCAN, and count where it finds them clearly lower. A still lower one isn't ruled out.", "The remaining notes are on the crystal's structure and ground state.", "The gap in r²SCAN is typically 20 to 30% too narrow, by our tests."], "caution": "Some of these results are doubtful; see the notes after them.", "structure": {"cell": {"a": 5.613, "c": 11.34}, "sites": [["Mg", "2a", 0, 0, 0], ["Be", "2c", 0, 0.5, 0.25], ["Sn", "2b", 0, 0, 0.5], ["Sn", "2d", 0, 0.5, 0.75], ["P", "8g", 0.2251, 0.2739, 0.1346]], "relaxed_in": "r²SCAN", "starting_structure": "a calculated one from the Open Quantum Materials Database"}, "values": {"host_band_gap_eV": 1.88, "stable_charges": [2, 1, 0, -2], "further_charges_may_be_stable": true, "transition_levels": [{"charges": "+2/+1", "above_valence_band_eV": 0.41, "below_conduction_band_eV": 1.46}, {"charges": "+1/0", "above_valence_band_eV": 0.77, "below_conduction_band_eV": 1.11}, {"charges": "0/-2", "above_valence_band_eV": 1.08, "below_conduction_band_eV": 0.8}], "formation_energy_with_fermi_level_at_valence_band_top_eV": {"+2": 1.11, "+1": 1.52, "0": 2.29, "-1": 3.51, "-2": 4.45}, "formation_energy_with_fermi_level_in_mid_gap_eV": 2.29, "growth_for_these_energies": {"favours_the_defect": "most", "chemical_potentials_from_elements_at_0_K_eV": {"Mg": -1.32}, "in_equilibrium_with": ["the phases into which the crystal would decompose, in its place", "elemental Sn", "solid MgSnP₂ from the Materials Project", "solid MgP₄ from the Materials Project"]}, "opposite_growth": {"chemical_potentials_from_elements_at_0_K_eV": {"Mg": -1.23}, "in_equilibrium_with": ["the phases into which the crystal would decompose, in its place", "elemental Sn", "solid MgSnP₂ from the Materials Project", "solid Mg₃P₂ from the Materials Project"], "adds_to_formation_energy_eV": 0.1}, "unpaired_electrons": {"+2": 0, "+1": 1, "0": 0, "-2": 0}, "capture_of_a_carrier": {"charge_before": -2, "captures": "hole", "zero_phonon_line_eV": 0.94, "relaxation_energy_eV": 0.12, "mean_phonon_energy_meV": 29, "huang_rhys_factor": 4.3, "classical_barrier_to_nonradiative_capture_eV": 1.37, "emission_peak_if_radiative_eV": 0.82, "emission_width_at_300_K_eV": 0.2}}, "ground_state": {"method": "r²SCAN", "program": "our DFT code", "energy_above_hull_meV_per_atom": 30, "magnetic_order": "none"}, "notes_on_the_results": {"notes": ["Aligned by the mean electrostatic potential, HSE06's valence-band top lies 0.28 eV below r²SCAN's, and its conduction-band bottom 0.14 eV above r²SCAN's, whose gap is 1.46 eV with the supercell's settings. These values leave out spin–orbit coupling, which narrows the ground state's gap by 0.02 eV. Unless it is said below, a deep level stays put while those edges move, so its depth changes by that edge's shift.", "The level (0/−2) takes more than one electron at once (negative U), and there the charge −1 lies 0.14 eV higher.", "At a charge of −2, its 4 nearest P (at first 2.51 Å away) move about 0.2 Å inwards. At a charge of 0, one P atom nearby moves 2.4 Å, into the empty site, and then has 3 P at 2.27 to 2.34 Å. At a charge of +1, with one unpaired electron and 47% of the atoms' spin on two Sn, one P atom nearby moves 2.5 Å, into the empty site, and then has 3 P at 2.27 to 2.31 Å. At a charge of +2, one P atom nearby moves 2.5 Å, into the empty site, and then has 3 P at 2.28 Å.", "These energies put the crystal 30 meV per atom above its competing phases of other formulas, which is within the functional's error, so it is taken as level with them, which narrows the chemical potentials' range or fixes them.", "At a charge of −2 the defect can capture a hole from the valence-band top, which frees 0.94 eV. The atoms then move, by 1.9 amu^½ Å in mass-weighted distance, and give 0.12 eV to phonons, so the emission peaks at 0.82 eV. Of that relaxation, 0.03 eV is the correction for the cell's size, mostly for the ions' polarisation beyond it. The motion and its forces are only those within the cell. By the forces that set off that motion, the phonons' mean energy is 29 meV, and so the Huang–Rhys factor is 4.3. That makes the band 0.14 eV wide at half its height in the cold, and 0.20 eV at 300 K. The two states' parabolas cross 1.4 eV up, which is the classical barrier to capture without light. Any error in HSE06's gap passes into these energies. This capture is at the level (−1/−2), 0.94 eV above the valence-band top and 0.94 eV below the conduction-band bottom. That isn't among the levels above, since the state at a charge of −1 misses being stable by 0.14 eV where it comes nearest. In that state, with one unpaired electron and 63% of the atoms' spin on two P, its 4 nearest P (at first 2.51 Å away) move about 0.15 Å inwards. Stiff modes rule the phonons' mean energy, so the Huang–Rhys factor is a lower bound. In our tests in GaN, this method's emission peaks were 0.15 to 0.9 eV too low.", "With the Fermi level at the valence-band top, Sn on Mg's site and a distant vacancy of Sn together cost 0.9 eV less, so there this vacancy may turn into such a pair.", "At a charge of 0, +1 and +2 it has in effect become P on Mg's site beside a vacancy of P. No barrier to that change was calculated, so a plain vacancy may persist, with other levels. Only the nearest neighbours are listed, so longer bonds may be left out."]}, "run_times": {"this_property": ["Our DFT code, r²SCAN single point (8 atoms, 4×4×4 k-mesh): 4 s on 4 vCPUs (AMD EPYC).", "Our DFT code, HSE06 single point with band energies (8 atoms, 75 k-points, bands at 3 k-points): 85 s on 16 vCPUs (Intel Xeon).", "Our DFT code, r²SCAN single point with band energies (8 atoms, 5×5×5 k-mesh, bands at 4 k-points): 6 s on 4 vCPUs (Intel Xeon 6975P-C).", "Our DFT code, r²SCAN DFPT Γ-point phonons, permittivity and Born charges with their ground state (8 atoms, 75 k-points, further k-points of its own for the field's response): 62 s on 4 vCPUs (Intel Xeon Platinum 8488C).", "pydefect, finite-size charge corrections, 24 runs: 2 to 4 s each on 4 vCPUs, summing to 56 s.", "Its runs, timed or not, include those on the perfect crystal, and any on an element, but not those behind its hull of competing phases."]}}